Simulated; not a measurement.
{"formula": "EuAm3V4O16", "space_group": "P-4m2", "property": "Bader charges", "method": {"name": "r²SCAN, with Bader's analysis of the density", "program": "our DFT code", "known_error": "In our tests on over 100 crystals, our DFT code's and VASP's mean charges of an element differed by 0.01 e in the median, and by about 0.3 e at most, in perchlorates, where our DFT code's match a calculation with all the electrons."}, "notes": ["A Bader charge is not an oxidation state: in a salt it's usually smaller, and in an alloy it also counts how the atoms share the space.", "Our own script averages the atoms' charges, and gives any maximum of the density on a bond between two like atoms of a non-metal or metalloid to those atoms.", "Electrons between the atoms, as in an electride, count as an atom's unless the density has a maximum there.", "The values leave out spin–orbit coupling.", "The remaining notes are on the crystal's structure and ground state.", "Nearly all the compounds of Am from which the hull is built are copies of like elements' compounds, so a missing competing phase is likelier than usual.", "r²SCAN puts Eu's filled 4f levels too high, which narrows the gap of a compound of divalent Eu or closes it, and its volume can be 5% too small. It also binds trivalent Eu too weakly, by about 0.6 eV for each Eu atom beyond its usual error, in our test against measurement.", "A partly filled 5f shell has several states in r²SCAN, and a calculation can end in one that is up to 0.1 eV per atom above the lowest, with another gap and another ranking of the magnetic orders. In our tests against measurement, r²SCAN bound trivalent americium too weakly, by about 0.8 eV for each Am atom, and tetravalent by 0.4. So it can make americium divalent where it really isn't.", "The ground state's moments on americium are the spins alone, without the orbital moments that spin–orbit coupling brings. In trivalent americium, the usual kind, the orbital moment cancels the spin, so americium may really have no moment.", "r²SCAN puts the filled 5f levels of americium too high and the empty ones too low, which can close a gap, and then makes its magnetic order unreliable.", "Without a U, r²SCAN can turn an insulating oxide or halide with moments into a metal.", "r²SCAN can give a metal moments that are too large, or that the real one lacks, and can choose the wrong order."], "caution": "The crystal's structure or ground state is in some doubt; see the notes after the results.", "values": {"mean_charges_e": {"Eu": 2.05, "Am": 2.27, "V": 2.26, "O": -1.12}, "mean_basin_volumes_Å3": {"Eu": 15.1, "Am": 16.6, "V": 7.5, "O": 15.3}}, "structure": {"cell": {"a": 7.28, "c": 6.417}, "sites": [["Eu", "1a", 0, 0, 0], ["Am", "1c", 0.5, 0.5, 0.5], ["Am", "2g", 0, 0.5, 0.2585], ["V", "1b", 0.5, 0.5, 0], ["V", "1d", 0, 0, 0.5], ["V", "2g", 0, 0.5, 0.7537], ["O", "4j", 0.1833, 0, 0.6672], ["O", "4j", 0.32, 0, 0.0784], ["O", "4k", 0.1826, 0.5, 0.5821], ["O", "4k", 0.3186, 0.5, 0.1698]], "relaxed_in": "r²SCAN", "starting_structure": "a guess, made by putting other elements into another crystal's structure, with its cell estimated from like compounds, by learned potentials and a fit to DFT's volumes"}, "ground_state": {"method": "r²SCAN", "program": "our DFT code", "energy_above_hull_meV_per_atom": 4, "magnetic_order": "ferrimagnetic", "kind_of_order_is_decided_in_this_method": false}, "notes_on_the_results": {"notes": ["The remaining notes are on the crystal's structure and ground state.", "Its Eu has a moment of about 6 μB, which marks it as trivalent, or nearly so. The real trivalent ion has no moment in its ground state, since its orbital moment, which is left out here, cancels its spin. r²SCAN also puts its one empty majority-spin 4f level at or just above the Fermi level, which closes any real gap or makes it far too narrow.", "The magnetic order is undecided, since the lowest states are too close to rank with confidence.", "A distortion to a lower symmetry shifts atoms by up to 0.06 Å, which is averaged out in the structure that is given."]}, "run_times": {"this_property": ["Our DFT code, r²SCAN single point with Bader charges (24 atoms, 250 k-points, spin-polarised): 2.9 min on 16 vCPUs (Intel Xeon)."]}}